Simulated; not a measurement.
{"formula": "Li3IO4", "space_group": "Pmn2_1", "property": "refractive index and optical absorption", "method": {"name": "r²SCAN by independent particles, moved to HSE06's gap, without excitons, local fields, phonons or spin–orbit coupling", "program": "dft", "known_error": "In our tests on 54 crystals with direct gaps over 1.2 eV, it missed the refractive index measured below the gap by 3% on average, while Abbe numbers were about a quarter too high, and absorption near the edge was often only half the measured."}, "notes": ["Local fields, which are strong in a molecule or a molecular ion, would lower the index most along its bonds, and can halve the birefringence. If p, d or f levels of I form a band edge, spin–orbit coupling mixes them, which can brighten a weak or forbidden transition, though not one that parity forbids.", "Coordinates of k are in the reciprocal axes of the conventional cell.", "The remaining notes are on the crystal's structure and ground state.", "The gap in r²SCAN is typically 20 to 30% too narrow, by our tests."], "caution": "Some of these results are doubtful; see the notes after them.", "values": {"refractive_index_at_long_wavelengths": 1.84, "electronic_permittivity": 3.38, "refractive_index_at_589_nm": 1.88, "refractive_index_at_589_nm_by_polarisation": {"along a": 1.95, "along b": 1.96, "along c": 1.73}, "birefringence_at_long_wavelengths": 0.213, "birefringence_at_589_nm": 0.237, "abbe_number": 25, "onset_of_direct_absorption_at_1_per_μm_eV": 4.87, "onset_above_band_gap_eV": 0.19, "onset_of_direct_absorption_at_10_per_μm_eV": 4.89, "direct_absorption_at_589_nm_per_μm": 0, "efficiency_of_an_ideal_solar_cell_0.5_μm_thick_by_direct_absorption_percent": 0.0}, "structure": {"cell": {"a": 6.409, "b": 5.624, "c": 5.486}, "sites": [["Li", "2a", 0, 0.1991, 0], ["Li", "4b", 0.2414, 0.3442, 0.4954], ["I", "2a", 0, 0.8411, 0.3909], ["O", "2a", 0, 0.1822, 0.3573], ["O", "2a", 0, 0.8446, 0.0481], ["O", "4b", 0.2469, 0.3376, 0.8564]], "relaxed_in": "r²SCAN", "starting_structure": "a calculated one from the Alexandria database"}, "ground_state": {"method": "r²SCAN", "program": "dft", "energy_above_hull_meV_per_atom": 121, "magnetic_order": "none"}, "notes_on_the_results": {"notes": ["Every transition is moved up by 0.87 eV, which makes the least direct gap 4.87 eV, as in HSE06. The band gap in HSE06 is 4.68 eV, and without phonons nothing is absorbed between the two.", "The transition across r²SCAN's least direct gap, at the zone-boundary point k = (0.5, 0.5, 0.5), is weak: its Kane energy 2|p|²/m is 0.84 eV, as a mean over polarisations (2.1 along a, 0.32 along b and 0.10 along c). Several states lie at each end, and the Kane energy is summed over those at one end. The first transition at that point whose mean Kane energy is 1 eV or more lies 0.98 eV higher. But absorption is strong just above that gap, so the transition across the least direct gap doesn't describe the edge.", "Up to 12 eV, the mean ε₂, smoothed by 0.1 eV, has peaks of 3.8 at 5.2 eV, 4.5 at 6.0 eV, 3.9 at 7.6 eV and 4.0 at 11.1 eV.", "Spin–orbit coupling, which is left out, narrows the least direct gap by 0.15 eV, and may move the onsets by as much.", "The onsets share the error of HSE06's gap. In our tests on crystals other than halides to which it gave 4 to 6 eV, HSE06 missed 14 measured band gaps by 0.4 eV on average, nearly always too narrow, and 28 edges of absorption by as much, either way."]}, "run_times": {"this_property": ["HSE06 single point with band energies (16 atoms, 36 k-points, bands at 9 k-points): 25 s on 16 vCPUs (Intel Xeon).", "r²SCAN single point with independent-particle optics (16 atoms, 96 k-points, 48-point k-mesh for the optics, 95 bands, k·p interpolation between the k-points): 67 s on 4 vCPUs (Intel Xeon).", "r²SCAN single point with independent-particle optics (16 atoms, 96 k-points, 1 k-point for the optics, 27 empty bands): 36 s on 4 vCPUs (Intel Xeon).", "Together these used 14 vCPU-minutes."]}}